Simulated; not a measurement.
{"formula": "Zn2SiO4", "space_group": "Pnma", "property": "elastic stiffness", "method": {"name": "r²SCAN, from the stresses under strains of about 1% with the atoms relaxed, at 0 K", "program": "dft", "known_error": "In our tests of r²SCAN on semiconductors and insulators without moments, the bulk modulus was typically 6% from the measured one (167 crystals), and the shear modulus 4%, mostly too high (57)."}, "notes": ["The constants are the independent ones, in Voigt's notation, with x along a and y in the plane of a and b.", "The remaining notes are on the crystal's structure and ground state.", "A crystal with this formula and space group has been made, but this one began from another, predicted structure, and needn't have the same arrangement of atoms.", "The gap in r²SCAN is typically 20 to 30% too narrow, by our tests."], "caution": "The crystal's structure or ground state is in some doubt; see the notes after the results.", "values": {"bulk_modulus_GPa": null, "shear_modulus_GPa": null, "young_modulus_GPa": null, "poisson_ratio": null, "elastically_stable": false, "elastic_constants_GPa": {"C11": 193, "C12": 113, "C13": 93.5, "C22": 247, "C23": 105, "C33": 312, "C44": 42.7, "C55": 53.1, "C66": -4.9}, "density_g_per_cm3": 5.02}, "measured": ["Measured on Zn2SiO4 (willemite, R-3): density 4 g/cm³ (specific gravity).", "Measured on Zn2SiO4 (willemite, R-3): density 4.17 g/cm³ (X-ray density from cell).", "Measured on Zn2SiO4 (willemite, R-3): density 4 g/cm³ (specific gravity of mineral)."], "structure": {"cell": {"a": 10.255, "b": 6.011, "c": 4.787}, "sites": [["Zn", "4a", 0, 0, 0], ["Zn", "4c", 0.2199, 0.25, 0.4844], ["Si", "4c", 0.404, 0.25, 0.9265], ["O", "4c", 0.0518, 0.25, 0.7176], ["O", "4c", 0.4071, 0.25, 0.265], ["O", "8d", 0.1646, 0.5328, 0.2803]], "relaxed_in": "r²SCAN", "starting_structure": "a calculated one from the Materials Project"}, "ground_state": {"method": "r²SCAN", "program": "dft", "energy_above_hull_meV_per_atom": 63, "magnetic_order": "none"}, "notes_on_the_results": {"notes": ["The crystal is mechanically unstable, and has no moduli: the strain ε₆ lowers its energy.", "The remaining notes are on the crystal's structure and ground state.", "The crystal lies 63 meV per atom above another structure of this formula, a measured one (COD 9007627) in space group R-3."]}, "run_times": {"this_property": ["r²SCAN relaxation in a fixed cell for the elastic constants, 7 runs (28 atoms, 72 k-points): from 9 s to 39 s (both of those: 5 steps) on 16 vCPUs, summing to 2.8 min."]}}